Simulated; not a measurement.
{"formula": "Na4Au2BiSb", "space_group": "Amm2", "property": "refractive index and optical absorption", "method": {"name": "r²SCAN+rVV10 by independent particles, moved to HSE06's gap, without excitons, local fields, phonons or spin–orbit coupling", "program": "dft", "known_error": "In our tests on 54 crystals with direct gaps over 1.2 eV, it missed the refractive index measured below the gap by 3% on average, while Abbe numbers were about a quarter too high, and absorption near the edge was often only half the measured."}, "notes": ["If p, d or f levels of Au, Bi and Sb form a band edge, spin–orbit coupling mixes them, which can brighten a weak or forbidden transition, though not one that parity forbids, and can shrink the spread between polarisations.", "The onsets share the error of HSE06's gap. In our tests on 56 compounds of Tl, Pb or Bi, HSE06 without spin–orbit coupling missed the measured gap by 0.5 eV on average, and was usually too wide.", "Coordinates of k are in the reciprocal axes of the conventional cell.", "The remaining notes are on the crystal's structure and ground state.", "The ground state's two gaps alone don't show whether spin–orbit coupling has inverted the bands.", "Without spin–orbit coupling, the gap in r²SCAN+rVV10 of a compound of Pb, Bi or Po can be far wider than the real one, as it is in PbTe and Bi₂Te₃.", "With spin–orbit coupling a gap in r²SCAN+rVV10 is usually too narrow, unless the bands are inverted, so it needn't be nearer the real one than the gap without."], "caution": "Some of these results are doubtful; see the notes after them.", "structure": {"cell": {"a": 5.835, "b": 9.261, "c": 7.58}, "sites": [["Na", "4d", 0, 0.1777, 0], ["Na", "4e", 0.5, 0.1807, 0.3353], ["Au", "4c", 0.2495, 0, 0.6772], ["Bi", "2a", 0, 0, 0.3671], ["Sb", "2b", 0.5, 0, 0.9729]], "relaxed_in": "r²SCAN+rVV10", "starting_structure": "a calculated one from the Open Quantum Materials Database"}, "values": {"refractive_index_at_long_wavelengths": 3.98, "electronic_permittivity": 15.9, "refractive_index_at_589_nm": 3.59, "refractive_index_at_589_nm_by_polarisation": {"along a": 2.94, "along b": 3.46, "along c": 4.61}, "birefringence_at_long_wavelengths": 1.815, "birefringence_at_589_nm": 1.676, "abbe_number": null, "onset_of_direct_absorption_at_1_per_μm_eV": 0.95, "onset_above_band_gap_eV": 0.28, "onset_of_direct_absorption_at_10_per_μm_eV": 1.07, "direct_absorption_at_589_nm_per_μm": 51, "efficiency_of_an_ideal_solar_cell_0.5_μm_thick_by_direct_absorption_percent": 19.8}, "ground_state": {"method": "r²SCAN+rVV10", "program": "dft", "energy_above_hull_meV_per_atom": 2, "magnetic_order": "none"}, "notes_on_the_results": {"notes": ["Every transition is moved up by 0.14 eV, which makes the least direct gap 0.70 eV, as in HSE06. The band gap in HSE06 is 0.67 eV, and without phonons nothing is absorbed between the two.", "The transition across r²SCAN+rVV10's least direct gap, at the zone-boundary point k = (0, 1, 0), is weak: its Kane energy 2|p|²/m is 0.85 eV, as a mean over polarisations (0.00 along a, 2.5 along b and 0.00 along c). The first transition at that point whose mean Kane energy is 1 eV or more lies 0.51 eV higher.", "Some polarisation reaches 1 per μm at 0.71 eV, and at 1.32 eV all of them do, a spread of 0.60 eV. By axis, it is first reached at 0.95 eV along a, 0.71 eV along b and 1.32 eV along c.", "Up to 8 eV, the mean ε₂, smoothed by 0.1 eV, has peaks of 16 at 1.3 eV and 18 at 2.0 eV.", "Light of 589 nm lies above the direct gap, so the index there is the real part of a complex one, which we haven't tested and which can change fast with the wavelength. The mean index doesn't rise from 656 nm to 486, where it is 4.28 and 3.14, so it has no Abbe number.", "Sunlight (AM1.5G) offers 61.1 mA/cm² above the band gap of 0.67 eV, of which a film 500 nm thick on a mirror, with no reflection at its front, absorbs 54.1. With only the radiative loss of a perfect absorber with that gap, a film's efficiency would be 19.8%.", "Spin–orbit coupling, which is left out, narrows the least direct gap by 0.23 eV, and may move the onsets by as much. A solar cell's efficiency could be far from this one.", "Spin–orbit coupling may invert these bands, which would make this spectrum's edge false."]}, "run_times": {"this_property": ["HSE06 single point with band energies (8 atoms, 105 k-points, bands at 7 k-points): 25 s on 16 vCPUs (Intel Xeon).", "r²SCAN+rVV10 single point with independent-particle optics (8 atoms, 150 k-points, 75-point k-mesh for the optics, 90 bands, k·p interpolation between the k-points): 84 s on 4 vCPUs (Intel Xeon).", "r²SCAN+rVV10 single point with independent-particle optics (8 atoms, 150 k-points, 1 k-point for the optics, 13 empty bands): 49 s on 4 vCPUs (Intel Xeon).", "Together these used 16 vCPU-minutes."]}}